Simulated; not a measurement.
{"material": "amorphous LaAlO₃", "defect": "interstitial Li", "method": "These results are calculated by density functional theory, in the hybrid HSE06 unless a key names another functional. The film is modelled by 6 periodic cells, with no surface, which were chosen from 8 for a low energy and a wide gap. First the learned potential PET-MAD-S 1.6 quenched them from the melt at about 60 K/ps, with springs to keep hot anions from pairing. r²SCAN then aged each by keeping whichever of over 100 local disturbances lowered it, and r²SCAN+rVV10 relaxed it to zero stress. Plain r²SCAN then relaxed its atoms once more. Each site is a random hollow of a cell. The film only relaxes about the defect, and isn't melted or annealed with it, so an impurity that was there during growth may be bonded otherwise. The search can move the defect by a bond or more, and to another place at each charge. Our plane-wave PAW DFT code relaxed each charge at fixed volume and spin, first in r²SCAN (500 eV) from distorted starts and from the neighbouring charges' structures, and then in HSE06 (450 eV) from the best of those, at the k-point (¼, ¼, ¼), with Γ too for the band edges. Spin–orbit coupling and zero-point motion are left out. Charged cells have Kumagai and Oba's correction, and vertical levels that of Gake et al., both in our own code, with the film's dielectric constants from perturbation theory in r²SCAN, at Γ in one to three of its cells.", "known_error": "In our tests, mostly on vacancies, H and main-group guests in oxides and nitrides, a site's thermodynamic level in HSE06 moved by 0.05 eV in VASP at the same structures (root mean square), by 0.2 in a cell four times as large, and by 0.2 with 60% more starts, which moved a mean of six sites by 0.1. Most hardly moved, and a few by 1 eV or more. Those starts moved HSE06's vertical levels by 0.4 eV, and formation energies in both HSE06 and r²SCAN by 0.2, apart from two sites in Si₃N₄. Where we compared them, HSE06's gaps of such cells lay from about 1.5 eV under measured ones (SiO₂ and AlN) to about 1 over (Nb₂O₅), so whether a level near an edge is in a real film's gap isn't settled.", "check_against_measurements": "In HSE06, eleven vertical levels in amorphous oxides were 0.9 eV from measured absorption, photoemission and detrapping energies (root mean square), which misses our bar of 0.6, though an absorption also has the attraction that these leave out. The error in a change was 1.2 eV, against 2.1 for predicting none. HSE06's thermodynamic levels in two silicate glasses failed against redox potentials in melts: under 80% of pairs were in order, and changes were worse than predicting none. A melt compensates each charge and these cells don't, and the errors follow the defect's charge, by about 1 eV for each unit.", "definitions": "A level is the Fermi level at which two relaxed charges are equal in energy, whatever barrier lies between them. A vertical level keeps the atoms of its first charge, and has no attraction between electron and hole. Each method's edges are its own highest filled and lowest empty levels of the same cell with nothing added. They can be tail states, and they and the film's own traps can lie on the miscoordinated atoms that a fast quench leaves. U is the level at which a charge gains an electron less that at which it loses one. It is given only at sites where every carrier is on or beside the defect, and the spin on the Li changes in both steps with no bond between anions made or broken, so its mean needn't be the difference of the mean levels. A carrier counts as spread if under about half of it lies in a sphere of 15 atoms' volume. So small a cell can't hold a shallow, hydrogen-like state. A state with no unpaired electron is spin-restricted. Each method has its own state of each charge, which is the lowest that it found, except that one with a spread carrier has to be 0.7 eV lower to count, and one with a carrier trapped elsewhere 0.5 eV. Charges that weren't tried can be lower, as the film itself can trap further carriers. A bond is any contact within 0.45 Å of the covalent radii's sum that no third atom bridges at over 80°. Formation energies have the Fermi level at the method's own valence edge, and exchange atoms with bcc Li. They leave out what the glass itself gained, where undoing the defect shows a gain. If the Li held all the change, its formal valence would be the charge. An atom's spin or share is that in its Voronoi cell.", "charges_tried": ["+1", "0"], "site": "3 of 6", "place_angstrom": [0.13, 3.02, 4.63], "the_host_cells_atoms_by_number_of_bonds_in_r2scan": {"Al": {"4": 19, "5": 2}, "La": {"6": 5, "7": 14, "8": 1, "9": 1}, "O": {"3": 23, "4": 38, "5": 2}}, "structure_before_relaxing_made_from_the_r2scan_host": {"lattice_angstrom": [[11.332, 0.289, -0.009], [0.288, 11.696, -0.043], [-0.014, -0.048, 11.391]], "positions_angstrom": {"Al1": [4.22, 6.89, 7.41], "Al2": [6.36, 9.76, 7.39], "Al3": [9.14, 10.61, 2.64], "Al4": [6.61, 5.69, 11.42], "Al5": [6.02, 2.15, 4.17], "Al6": [5.39, 3.03, 1.18], "Al7": [9.27, 9.07, 5.25], "Al8": [6.73, 0.78, 8.24], "Al9": [10.69, 9.24, 0.41], "Al10": [2.46, 10.74, 2.76], "Al11": [7.41, 11.11, 5.25], "Al12": [1.83, 2.21, 9.28], "Al13": [9.64, 5.77, 4.71], "Al14": [2.27, 3.76, 0.57], "Al15": [2.52, 9.67, 0.08], "Al16": [8.37, 2.14, 6.21], "Al17": [7.69, 10.4, 10.29], "Al18": [0.33, 8.42, 3.4], "Al19": [1.83, 5.72, 2.81], "Al20": [10.42, 1.6, 8.35], "Al21": [4.08, 7.48, 1.73], "La22": [7.16, 7.53, 2.71], "La23": [0.74, 7.24, 6.71], "La24": [10.28, 5.28, 1.05], "La25": [4.07, 8.84, 4.82], "La26": [1.41, 10.44, 8.62], "La27": [11.18, 1.09, 0.65], "La28": [5.16, 8.24, 10.09], "La29": [1.58, 6.44, 10.12], "La30": [5.7, 11.02, 2.06], "La31": [7.32, 6.85, 6.57], "La32": [8.86, 7.44, 9.9], "La33": [4.57, 4.0, 8.62], "La34": [3.71, 0.55, 6.22], "La35": [1.33, 3.65, 6.16], "La36": [4.19, 0.34, 10.24], "La37": [10.05, 4.83, 7.87], "La38": [11.36, 0.13, 5.2], "La39": [4.44, 5.01, 4.81], "La40": [2.5, 2.06, 3.14], "La41": [8.19, 2.7, 10.36], "La42": [8.75, 2.63, 3.09], "O43": [0.9, 5.41, 8.15], "O44": [11.14, 5.66, 5.6], "O45": [5.4, 5.62, 7.05], "O46": [6.68, 6.4, 9.81], "O47": [0.99, 8.23, 8.74], "O48": [1.59, 5.32, 1.06], "O49": [2.4, 3.65, 10.2], "O50": [7.17, 2.9, 5.22], "O51": [5.68, 11.31, 8.11], "O52": [2.44, 10.52, 6.48], "O53": [1.12, 2.66, 1.25], "O54": [5.78, 10.42, 5.69], "O55": [2.11, 4.34, 3.9], "O56": [7.66, 9.73, 2.36], "O57": [4.38, 2.38, 4.61], "O58": [1.89, 9.23, 3.41], "O59": [7.91, 9.44, 6.34], "O60": [3.21, 10.84, 1.17], "O61": [9.77, 1.91, 5.15], "O62": [5.22, 8.37, 7.45], "O63": [3.37, 9.92, 9.95], "O64": [4.96, 8.77, 2.56], "O65": [3.75, 3.53, 1.46], "O66": [8.91, 7.47, 4.58], "O67": [0.89, 0.22, 2.89], "O68": [9.0, 2.55, 7.82], "O69": [10.5, 9.46, 2.22], "O70": [1.67, 1.52, 5.32], "O71": [3.71, 6.55, 9.04], "O72": [6.22, 3.98, 11.37], "O73": [3.38, 6.54, 3.02], "O74": [3.4, 4.09, 6.66], "O75": [10.83, 7.5, 11.33], "O76": [9.23, 0.47, 2.06], "O77": [9.17, 9.74, -0.37], "O78": [10.13, 1.41, 10.04], "O79": [1.7, 0.75, 10.23], "O80": [11.07, 11.86, 7.42], "O81": [11.04, 9.12, 5.07], "O82": [8.59, 5.1, 5.97], "O83": [5.89, 6.99, 4.61], "O84": [8.08, 6.33, 0.85], "O85": [9.42, 4.93, 10.08], "O86": [7.49, 0.6, 6.64], "O87": [9.46, 3.07, 0.93], "O88": [0.76, 9.86, 11.37], "O89": [0.43, 2.48, 8.23], "O90": [7.25, 9.23, 8.97], "O91": [6.58, 0.5, 3.95], "O92": [6.18, 2.37, 8.69], "O93": [3.1, 7.04, 6.08], "O94": [3.8, 11.29, 3.76], "O95": [7.56, 0.32, 9.71], "O96": [3.06, 8.03, 0.41], "O97": [5.42, 6.73, 0.87], "O98": [9.02, 10.65, 4.44], "O99": [5.25, 1.35, 0.69], "O100": [0.45, 6.73, 3.13], "O101": [9.46, 4.92, 3.2], "O102": [3.29, 1.79, 8.36], "O103": [9.52, 7.13, 7.76], "O104": [6.15, 10.3, -0.23], "O105": [6.32, 3.06, 2.68], "Li106": [0.13, 3.02, 4.63]}}, "gap_in_hse06_ev": 5.32, "gap_in_r2scan_ev": 4.25, "levels": [{"charges": "+1/0", "above_valence_edge_in_hse06_ev": 4.95, "below_conduction_edge_in_hse06_ev": 0.38, "above_valence_edge_in_r2scan_ev": 4.07}], "states_in_hse06": [{"charge": "+1", "unpaired_electrons": 0, "lowest_of_the_charges_tried_at_fermi_levels": "below 4.95 eV", "formation_energy_in_r2scan_ev": -3.49, "correction_included_in_hse06_ev": 0.16, "bonds_of_the_added_Li": "O at 1.81, O at 1.89, O at 1.93, O at 1.95 Å", "other_minima": [{"uncorrected_energy_over_this_in_hse06_ev": 0.13, "unpaired_electrons": 0}], "unpaired_electrons_tried_in_either_method": [0], "starts": {"HSE06": 2, "r²SCAN": 10}, "largest_force_ev_per_angstrom": 0.006, "relaxed_positions_of_atoms_that_moved_over_0.15_angstrom": {"Al13": [9.44, 5.7, 4.84], "Al19": [1.98, 5.75, 2.65], "O44": [11.03, 5.55, 5.61], "O55": [1.96, 4.39, 3.83], "O82": [8.44, 5.07, 6.1], "O101": [9.68, 4.87, 3.32], "Li106": [0.17, 4.98, 3.89]}}, {"charge": "0", "unpaired_electrons": 1, "carriers": "on or beside the defect", "lowest_of_the_charges_tried_at_fermi_levels": "above 4.95 eV", "formation_energy_in_r2scan_ev": 0.58, "bonds_of_the_added_Li": "O at 1.85, O at 1.95, O at 2.03, O at 2.09 Å", "atoms_with_most_spin": [{"atom": "Li106", "spin": 0.2}, {"atom": "La40", "spin": 0.17, "from_the_added_atom_angstrom": 3.5, "bonds": "O at 2.38, O at 2.43, O at 2.44, O at 2.46, O at 2.49, O at 2.62, O at 2.90 Å"}, {"atom": "La42", "spin": 0.11, "from_the_added_atom_angstrom": 3.6, "bonds": "O at 2.33, O at 2.41, O at 2.43, O at 2.46, O at 2.54, O at 2.63 Å"}], "unpaired_electrons_tried_in_either_method": [1], "starts": {"HSE06": 1, "r²SCAN": 22}, "largest_force_ev_per_angstrom": 0.014, "relaxed_positions_of_atoms_that_moved_over_0.15_angstrom": {"Al13": [9.45, 5.77, 4.83], "Al19": [1.98, 5.8, 2.65], "La26": [1.52, 10.41, 8.52], "La40": [2.37, 2.15, 3.15], "O53": [1.25, 2.58, 1.1], "O55": [2.08, 4.49, 3.86], "O82": [8.45, 5.09, 6.08], "Li106": [0.15, 4.78, 3.84]}}]}